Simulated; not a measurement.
{"material": "amorphous Sn₇₅In₁₆Zn₉ oxide", "nominal_atomic_percent": {"In": 5.65, "O": 64.66, "Sn": 26.5, "Zn": 3.18}, "how_its_cells_were_made": "The learned potential PET-MAD-S 1.6 cooled 6 melts of about 100 atoms (starting temperature 3300 to 3800 K) at 73 to 83 K/ps, with its pressure corrected to DFT's, to 45% of their starting temperature, and then to 300 K in a few ps. VASP, in r²SCAN+rVV10 without spin, then relaxed each glass's atoms and volume at 0 K. Springs kept the hot anions from pairing. So fast a quench leaves more disorder than a real glass has, and the composition may really crystallise or unmix.", "cell": "Number 3 of 6. One cell's values scatter about the glass's.", "atoms_in_the_cell": {"In": 6, "O": 66, "Sn": 27, "Zn": 3}, "structure": {"method": "A learned potential's quench, last relaxed in r²SCAN+rVV10 by our DFT code.", "cubic_cell_side_angstrom": 11.094, "positions_angstrom": {"In": [[9.75, 7.87, 4.87], [0.72, 1.14, 0.14], [4.38, 6.48, 7.66], [10.04, 8.81, 1.7], [6.7, 8.55, 5.7], [6.81, 5.29, 5.15]], "O": [[6.59, 2.03, 7.8], [7.54, 2.52, 10.38], [0.15, 5.04, 8.33], [3.66, 3.92, 3.78], [1.03, 1.92, 7.57], [1.35, 2.98, 10.49], [6.33, 1.0, 2.3], [0.15, 2.4, 1.76], [10.34, 9.68, 8.85], [10.11, 9.8, 3.64], [9.12, 7.16, 9.06], [1.96, 6.15, 4.9], [6.25, 7.51, 7.41], [0.68, 4.75, 2.73], [7.35, 5.27, 10.47], [4.5, 0.66, 7.27], [1.76, 10.35, 8.44], [10.59, 7.2, 2.99], [10.1, 4.94, 0.11], [3.07, 6.07, 2.09], [7.71, 7.06, 4.49], [4.23, 7.14, 9.63], [6.7, 9.2, 3.4], [1.54, 5.73, 10.93], [1.71, 0.25, 2.99], [6.63, 3.24, 4.72], [0.62, 8.55, 5.59], [10.96, 0.13, 5.68], [1.06, 7.49, 8.72], [4.73, 9.74, 8.66], [9.2, 1.52, 3.77], [4.88, 2.03, 10.15], [1.41, 2.68, 4.6], [4.3, 10.45, 2.18], [8.59, 9.33, 5.94], [10.54, 6.44, 6.23], [8.63, 9.7, 0.57], [5.72, 4.98, 8.56], [3.84, 3.0, 6.42], [4.54, 4.83, 0.2], [7.59, 10.91, 9.04], [1.86, 8.66, 3.0], [4.9, 5.73, 5.75], [10.39, 1.17, 9.59], [2.55, 5.43, 7.26], [6.96, 0.53, 5.07], [4.95, 9.6, 5.43], [9.75, 3.86, 5.16], [0.55, 10.19, 0.59], [9.19, 0.85, 7.13], [5.84, 5.77, 3.11], [8.22, 6.88, 1.58], [5.58, 10.7, 10.86], [3.81, 2.57, 1.74], [7.95, 5.41, 6.96], [2.78, 0.42, 0.28], [2.41, 10.9, 5.69], [2.75, 8.64, 0.04], [6.93, 8.12, 9.88], [3.11, 8.04, 6.92], [5.12, 7.74, 1.04], [8.96, 3.8, 2.57], [9.42, 3.39, 8.33], [4.46, 1.25, 4.42], [10.91, 7.88, 11.04], [6.58, 3.7, 1.6]], "Sn": [[11.08, 0.25, 7.77], [1.34, 7.03, 6.74], [5.97, 3.77, 10.13], [3.55, 9.96, 6.99], [9.81, 4.7, 6.9], [3.36, 6.54, 0.19], [4.66, 4.41, 2.18], [1.02, 9.13, 9.89], [7.5, 2.43, 3.06], [2.41, 10.02, 1.61], [7.3, 6.36, 8.69], [8.99, 0.08, 5.23], [0.75, 4.14, 0.84], [8.6, 9.24, 9.77], [8.48, 1.73, 8.81], [5.54, 1.95, 6.01], [10.86, 6.31, 9.8], [5.49, 10.77, 3.78], [3.23, 4.67, 5.51], [1.4, 6.64, 3.1], [4.67, 1.01, 0.89], [8.31, 4.96, 1.08], [10.75, 3.05, 3.67], [5.12, 8.8, 10.39], [6.57, 7.49, 2.46], [1.0, 10.13, 4.43], [5.64, 0.51, 8.95]], "Zn": [[0.35, 3.15, 8.84], [2.85, 1.98, 3.43], [2.29, 1.75, 6.17]]}}, "density": {"method": "The volume that VASP's r²SCAN+rVV10 gave after the learned potential's quench.", "known_error": "It was 4% from the measured density (root mean square) in 45 oxide glasses and dense films.", "g_per_cm3": 6.26}, "thermal_conductivity": {"method": "Calculated by the harmonic theory of Allen and Feldman, in r²SCAN+rVV10 without spin, by our plane-wave PAW DFT code. That relaxed the cell's atoms again at its volume, to 0.003 eV/Å, and found its force constants by perturbation theory, at 500 eV and Γ. They were interpolated to 4×4×4 wavevectors, with the long-ranged forces of the Born charges. A mode's diffusivity sums its couplings to the others by the heat flux, and we gave that sum's delta function a Gaussian's standard deviation of 1 meV, which is four spacings of the lower half of the modes. The modes have Bose–Einstein statistics, and the structure is frozen at every temperature. Anharmonicity, the long free paths of sound waves, any electrons' heat and a film's interfaces are left out.", "known_error": "It usually reads low, and it failed its check on films. For about 55 bulk oxide glasses at room temperature, it gave a median 0.8 of the measured value, and 0.65 to 1.1 for eight in ten. About a quarter of those were measured as diffusivities, which we multiplied by our own heat capacities. For 19 oxide and nitride films the median was 0.8 too, but that range was 0.5 to 1.6, and it predicted the changes between one laboratory's films no better than assuming none. In–Zn and In–Ga–Zn oxides read 0.45 to 0.75, and no oxide of Hf or Zr could be checked. Other temperatures are nearly unchecked, and the cold values can be much lower still, as Si₃N₄'s was at 100 K.", "at_300_k_w_per_m_k": 0.747, "along_x_y_and_z_at_300_k_w_per_m_k": [0.704, 0.825, 0.712], "by_temperature_w_per_m_k": {"100 K": 0.412, "150 K": 0.545, "200 K": 0.637, "250 K": 0.701, "300 K": 0.747, "400 K": 0.803, "500 K": 0.833, "600 K": 0.852}}, "dielectric_response": {"method": "Perturbation theory in r²SCAN+rVV10 by our DFT code, on a shifted 2×2×2 mesh, with the ions' part from the harmonic modes at Γ. One soft mode can dominate that part in a cell.", "known_error": "These weren't themselves checked against measurements. In 356 oxide cells both constants were a median 2% above those of a method in VASP, whose static constant erred by about 25% against measured oxides. That one was 1.6 to 1.8 times too high for five of nine films with much La or Zr, and only 0.4 to 0.6 of the four highest measured constants, those of Nb₂O₅, SrTa₂O₆, LaLuO₃ and a bismuth borate.", "electronic_dielectric_constant": 4.16, "static_dielectric_constant": 13.0, "mean_born_charges_e": {"In": 3.25, "O": -2.05, "Sn": 4.04, "Zn": 2.25}}, "run_times": ["r²SCAN+rVV10 relaxation, perturbation theory with a field and Allen–Feldman sums in our DFT code (102 atoms): 772 s on 16 vCPUs (AMD EPYC)."]}